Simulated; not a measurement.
{"material": "amorphous Nb₀.₉Ga₀.₁O₂.₄ on 4H-SiC", "family": "amorphous insulators on GaN and silicon carbide", "design": {"channel": "4H-SiC", "host": "Nb", "guest": "Ga", "share": 0.1, "nitrogen": 0}, "what": "one periodic stack of amorphous Nb₀.₉Ga₀.₁O₂.₄ and 4H-SiC(0001), with two interfaces", "formula": "Ga3Nb25C120H24O79Si120", "method": "Quenched from the melt with the learned potential PET-MAD, and partly relaxed in r²SCAN with the channel's inner planes held. The barriers use this stack's line-up, HSE06 edges for the channel, and dielectric-dependent PBE0 edges for the vibrating glass. The channel is two mirrored halves, whose backs are capped with hydrogen and face each other across a gap.", "check_against_measurements": {"summary": "Barriers for holes were compared with 18 photoemission values from three groups, mostly of simple oxides on GaN. A change of insulator within one group's values was 0.63 eV off, against 1.03 eV for predicting no change, but among the metal oxides alone it was hardly better than predicting no change. Barriers for electrons failed the same check (1.6 eV off, no better than no change), and oxynitrides, the interface's own dipole and the other properties are unchecked.", "properties": {"barrier for holes": {"bar": "missed, with an error in a change of 0.63 eV, where 0.5 was allowed and predicting no change gives 1.03", "least_change_taken_as_resolved": "0.65 eV"}}, "failed": {"barrier for electrons": "an error in a change of 1.63 eV, against a bar of 0.50 and 1.60 for predicting no change"}}, "caveats": ["The hybrid's gaps of these glasses can miss those of real films by about 2 eV either way. Silica's is 9.9 eV against a measured 8.9 (Afanas'ev and Stesmans, 2000), and MgO's barriers on GaN are 2.3 eV for holes and 0.1 for electrons, against a measured 1.2 and 2.8 (Supardan and colleagues, 2019)."], "caution": "Some of these results are doubtful; see the notes after them.", "quench_ps": 13.8, "barriers_ev": {"electrons": 0.157, "holes": 2.115}, "r2scan_gap_at_one_k_point_ev": 1.734, "largest_force_left_ev_angstrom": 0.44, "structure_from_learned_potential": {"lattice_angstrom": [[9.228, 5.328, 0.0], [-9.228, 5.328, 0.0], [0.0, 0.0, 48.543]], "sites_fractional": [["Si", 0.9985, 0.4965, 0.5642], ["Si", 0.1634, 0.8326, 0.566], ["Si", 0.0017, 0.0025, 0.5638], ["Si", 0.166, 0.3327, 0.5633], ["Si", 0.3341, 0.6641, 0.5658], ["Si", 0.3311, 0.1657, 0.5635], ["Si", 0.4974, 0.5008, 0.5656], ["Si", 0.6687, 0.8358, 0.5644], ["Si", 0.4961, 0.9977, 0.5632], ["Si", 0.6651, 0.3359, 0.5661], ["Si", 0.836, 0.6709, 0.5634], ["Si", 0.8338, 0.165, 0.5649], ["C", 0.1667, 0.6668, 0.5531], ["C", 0.3295, 0.9979, 0.5512], ["C", 0.1668, 0.1676, 0.5506], ["C", 0.3326, 0.4997, 0.5513], ["C", 0.4996, 0.8316, 0.5519], ["C", 0.4993, 0.3345, 0.5524], ["C", 0.6655, 0.6666, 0.5522], ["C", 0.8339, 0.0006, 0.5512], ["C", 0.6666, 0.1678, 0.5529], ["C", 0.8328, 0.5002, 0.5521], ["C", 0.0026, 0.8363, 0.551], ["C", 0.9983, 0.3311, 0.5511], ["Si", 0.1669, 0.667, 0.5134], ["Si", 0.3319, 0.9992, 0.5126], ["Si", 0.1667, 0.1668, 0.5123], ["Si", 0.3333, 0.5001, 0.5127], ["Si", 0.4997, 0.8325, 0.5129], ["Si", 0.5, 0.3338, 0.5131], ["Si", 0.6661, 0.6666, 0.513], ["Si", 0.8334, 0.0002, 0.5126], ["Si", 0.6669, 0.1673, 0.5132], ["Si", 0.833, 0.4996, 0.5129], ["Si", 0.0011, 0.8342, 0.5125], ["Si", 0.9995, 0.3327, 0.5125], ["C", 0.1667, 0.5, 0.4998], ["C", 0.3333, 0.8333, 0.4998], ["C", 0.1667, 1.0, 0.4998], ["C", 0.3333, 0.3333, 0.4998], ["C", 0.5, 0.6667, 0.4998], ["C", 0.5, 0.1667, 0.4998], ["C", 0.6667, 0.5, 0.4998], ["C", 0.8333, 0.8333, 0.4998], ["C", 0.6667, 1.0, 0.4998], ["C", 0.8333, 0.3333, 0.4998], ["C", 0.0, 0.6667, 0.4998], ["C", 0.0, 0.1667, 0.4998], ["Si", 0.1667, 0.5, 0.4608], ["Si", 0.3333, 0.8333, 0.4608], ["Si", 0.1667, 1.0, 0.4608], ["Si", 0.3333, 0.3333, 0.4608], ["Si", 0.5, 0.6667, 0.4608], ["Si", 0.5, 0.1667, 0.4608], ["Si", 0.6667, 0.5, 0.4608], ["Si", 0.8333, 0.8333, 0.4608], ["Si", 0.6667, 1.0, 0.4608], ["Si", 0.8333, 0.3333, 0.4608], ["Si", 0.0, 0.6667, 0.4608], ["Si", 0.0, 0.1667, 0.4608], ["C", 0.1667, 0.6667, 0.4478], ["C", 0.3333, 0.0, 0.4478], ["C", 0.1667, 0.1667, 0.4478], ["C", 0.3333, 0.5, 0.4478], ["C", 0.5, 0.8333, 0.4478], ["C", 0.5, 0.3333, 0.4478], ["C", 0.6667, 0.6667, 0.4478], ["C", 0.8333, 0.0, 0.4478], ["C", 0.6667, 0.1667, 0.4478], ["C", 0.8333, 0.5, 0.4478], ["C", 0.0, 0.8333, 0.4478], ["C", 0.0, 0.3333, 0.4478], ["Si", 0.1667, 0.6667, 0.4089], ["Si", 0.3333, 0.0, 0.4089], ["Si", 0.1667, 0.1667, 0.4089], ["Si", 0.3333, 0.5, 0.4089], ["Si", 0.5, 0.8333, 0.4089], ["Si", 0.5, 0.3333, 0.4089], ["Si", 0.6667, 0.6667, 0.4089], ["Si", 0.8333, 0.0, 0.4089], ["Si", 0.6667, 0.1667, 0.4089], ["Si", 0.8333, 0.5, 0.4089], ["Si", 0.0, 0.8333, 0.4089], ["Si", 0.0, 0.3333, 0.4089], ["C", 1.0, 0.5, 0.3961], ["C", 0.1667, 0.8333, 0.3961], ["C", 0.0, 0.0, 0.3961], ["C", 0.1667, 0.3333, 0.3961], ["C", 0.3333, 0.6667, 0.3961], ["C", 0.3333, 0.1667, 0.3961], ["C", 0.5, 0.5, 0.3961], ["C", 0.6667, 0.8333, 0.3961], ["C", 0.5, 1.0, 0.3961], ["C", 0.6667, 0.3333, 0.3961], ["C", 0.8333, 0.6667, 0.3961], ["C", 0.8333, 0.1667, 0.3961], ["Si", 1.0, 0.5, 0.3571], ["Si", 0.1667, 0.8333, 0.3571], ["Si", 0.0, 0.0, 0.3571], ["Si", 0.1667, 0.3333, 0.3571], ["Si", 0.3333, 0.6667, 0.3571], ["Si", 0.3333, 0.1667, 0.3571], ["Si", 0.5, 0.5, 0.3571], ["Si", 0.6667, 0.8333, 0.3571], ["Si", 0.5, 1.0, 0.3571], ["Si", 0.6667, 0.3333, 0.3571], ["Si", 0.8333, 0.6667, 0.3571], ["Si", 0.8333, 0.1667, 0.3571], ["C", 0.1667, 0.6667, 0.3441], ["C", 0.3333, 0.0, 0.3441], ["C", 0.1667, 0.1667, 0.3441], ["C", 0.3333, 0.5, 0.3441], ["C", 0.5, 0.8333, 0.3441], ["C", 0.5, 0.3333, 0.3441], ["C", 0.6667, 0.6667, 0.3441], ["C", 0.8333, 0.0, 0.3441], ["C", 0.6667, 0.1667, 0.3441], ["C", 0.8333, 0.5, 0.3441], ["C", 0.0, 0.8333, 0.3441], ["C", 0.0, 0.3333, 0.3441], ["H", 0.1667, 0.6667, 0.322], ["H", 0.3333, 0.0, 0.322], ["H", 0.1667, 0.1667, 0.322], ["H", 0.3333, 0.5, 0.322], ["H", 0.5, 0.8333, 0.322], ["H", 0.5, 0.3333, 0.322], ["H", 0.6667, 0.6667, 0.322], ["H", 0.8333, 0.0, 0.322], ["H", 0.6667, 0.1667, 0.322], ["H", 0.8333, 0.5, 0.322], ["H", 0.0, 0.8333, 0.322], ["H", 0.0, 0.3333, 0.322], ["Si", 0.9973, 0.5023, 0.9992], ["Si", 0.1689, 0.8374, 0.9993], ["Si", 0.0024, 0.0034, 0.9998], ["Si", 0.1682, 0.3393, 0.0025], ["Si", 0.3327, 0.6651, 0.9991], ["Si", 0.3334, 0.1669, 0.001], ["Si", 0.4981, 0.5006, 0.9996], ["Si", 0.6677, 0.83, 0.9978], ["Si", 0.5015, 0.0034, 0.9995], ["Si", 0.6686, 0.3361, 0.9994], ["Si", 0.8299, 0.6666, 0.9991], ["Si", 0.8386, 0.1704, 0.9998], ["C", 0.1671, 0.6688, 0.0118], ["C", 0.335, 0.0009, 0.0136], ["C", 0.1669, 0.1691, 0.0134], ["C", 0.335, 0.5028, 0.014], ["C", 0.5013, 0.8346, 0.011], ["C", 0.5006, 0.3347, 0.0125], ["C", 0.6651, 0.6661, 0.0129], ["C", 0.8334, 0.9998, 0.0119], ["C", 0.6695, 0.1682, 0.012], ["C", 0.8328, 0.5028, 0.0131], ["C", 1.0, 0.8349, 0.0116], ["C", 0.9999, 0.3369, 0.0136], ["Si", 0.1667, 0.6671, 0.0512], ["Si", 0.3337, 0.9998, 0.052], ["Si", 0.1665, 0.1667, 0.0522], ["Si", 0.334, 0.5009, 0.0523], ["Si", 0.5003, 0.8335, 0.051], ["Si", 0.5005, 0.334, 0.0516], ["Si", 0.6663, 0.6665, 0.0516], ["Si", 0.833, 0.9995, 0.0513], ["Si", 0.6672, 0.1669, 0.0514], ["Si", 0.8331, 0.5006, 0.0517], ["Si", 0.9998, 0.8334, 0.0513], ["Si", 0.9995, 0.3341, 0.0521], ["C", 0.1667, 0.5, 0.0647], ["C", 0.3333, 0.8333, 0.0647], ["C", 0.1667, 1.0, 0.0647], ["C", 0.3333, 0.3333, 0.0647], ["C", 0.5, 0.6667, 0.0647], ["C", 0.5, 0.1667, 0.0647], ["C", 0.6667, 0.5, 0.0647], ["C", 0.8333, 0.8333, 0.0647], ["C", 0.6667, 1.0, 0.0647], ["C", 0.8333, 0.3333, 0.0647], ["C", 0.0, 0.6667, 0.0647], ["C", 0.0, 0.1667, 0.0647], ["Si", 0.1667, 0.5, 0.1037], ["Si", 0.3333, 0.8333, 0.1037], ["Si", 0.1667, 1.0, 0.1037], ["Si", 0.3333, 0.3333, 0.1037], ["Si", 0.5, 0.6667, 0.1037], ["Si", 0.5, 0.1667, 0.1037], ["Si", 0.6667, 0.5, 0.1037], ["Si", 0.8333, 0.8333, 0.1037], ["Si", 0.6667, 1.0, 0.1037], ["Si", 0.8333, 0.3333, 0.1037], ["Si", 0.0, 0.6667, 0.1037], ["Si", 0.0, 0.1667, 0.1037], ["C", 0.1667, 0.6667, 0.1167], ["C", 0.3333, 0.0, 0.1167], ["C", 0.1667, 0.1667, 0.1167], ["C", 0.3333, 0.5, 0.1167], ["C", 0.5, 0.8333, 0.1167], ["C", 0.5, 0.3333, 0.1167], ["C", 0.6667, 0.6667, 0.1167], ["C", 0.8333, 0.0, 0.1167], ["C", 0.6667, 0.1667, 0.1167], ["C", 0.8333, 0.5, 0.1167], ["C", 0.0, 0.8333, 0.1167], ["C", 0.0, 0.3333, 0.1167], ["Si", 0.1667, 0.6667, 0.1556], ["Si", 0.3333, 0.0, 0.1556], ["Si", 0.1667, 0.1667, 0.1556], ["Si", 0.3333, 0.5, 0.1556], ["Si", 0.5, 0.8333, 0.1556], ["Si", 0.5, 0.3333, 0.1556], ["Si", 0.6667, 0.6667, 0.1556], ["Si", 0.8333, 0.0, 0.1556], ["Si", 0.6667, 0.1667, 0.1556], ["Si", 0.8333, 0.5, 0.1556], ["Si", 0.0, 0.8333, 0.1556], ["Si", 0.0, 0.3333, 0.1556], ["C", 1.0, 0.5, 0.1685], ["C", 0.1667, 0.8333, 0.1685], ["C", 0.0, 0.0, 0.1685], ["C", 0.1667, 0.3333, 0.1685], ["C", 0.3333, 0.6667, 0.1685], ["C", 0.3333, 0.1667, 0.1685], ["C", 0.5, 0.5, 0.1685], ["C", 0.6667, 0.8333, 0.1685], ["C", 0.5, 1.0, 0.1685], ["C", 0.6667, 0.3333, 0.1685], ["C", 0.8333, 0.6667, 0.1685], ["C", 0.8333, 0.1667, 0.1685], ["Si", 1.0, 0.5, 0.2075], ["Si", 0.1667, 0.8333, 0.2075], ["Si", 0.0, 0.0, 0.2075], ["Si", 0.1667, 0.3333, 0.2075], ["Si", 0.3333, 0.6667, 0.2075], ["Si", 0.3333, 0.1667, 0.2075], ["Si", 0.5, 0.5, 0.2075], ["Si", 0.6667, 0.8333, 0.2075], ["Si", 0.5, 1.0, 0.2075], ["Si", 0.6667, 0.3333, 0.2075], ["Si", 0.8333, 0.6667, 0.2075], ["Si", 0.8333, 0.1667, 0.2075], ["C", 0.1667, 0.6667, 0.2205], ["C", 0.3333, 0.0, 0.2205], ["C", 0.1667, 0.1667, 0.2205], ["C", 0.3333, 0.5, 0.2205], ["C", 0.5, 0.8333, 0.2205], ["C", 0.5, 0.3333, 0.2205], ["C", 0.6667, 0.6667, 0.2205], ["C", 0.8333, 0.0, 0.2205], ["C", 0.6667, 0.1667, 0.2205], ["C", 0.8333, 0.5, 0.2205], ["C", 0.0, 0.8333, 0.2205], ["C", 0.0, 0.3333, 0.2205], ["H", 0.1667, 0.6667, 0.2425], ["H", 0.3333, 0.0, 0.2425], ["H", 0.1667, 0.1667, 0.2425], ["H", 0.3333, 0.5, 0.2425], ["H", 0.5, 0.8333, 0.2425], ["H", 0.5, 0.3333, 0.2425], ["H", 0.6667, 0.6667, 0.2425], ["H", 0.8333, 0.0, 0.2425], ["H", 0.6667, 0.1667, 0.2425], ["H", 0.8333, 0.5, 0.2425], ["H", 0.0, 0.8333, 0.2425], ["H", 0.0, 0.3333, 0.2425], ["O", 0.87, 0.179, 0.9659], ["O", 0.4729, 0.6349, 0.657], ["O", 0.8167, 0.6613, 0.9655], ["O", 0.8852, 0.603, 0.8253], ["O", 0.3455, 0.9918, 0.6928], ["O", 0.1438, 0.2631, 0.8659], ["O", 0.3283, 0.6424, 0.9656], ["Nb", 0.4779, 0.665, 0.6988], ["Ga", 0.1192, 0.5321, 0.7225], ["O", 0.6616, 0.3458, 0.5997], ["Nb", 0.2512, 0.4481, 0.7819], ["O", 0.9289, 0.4301, 0.7102], ["Nb", 0.7449, 0.2814, 0.7183], ["O", 0.0145, 0.0266, 0.9652], ["O", 0.8952, 0.1281, 0.8024], ["O", 0.6439, 0.517, 0.7792], ["O", 0.1957, 0.0195, 0.6419], ["O", 0.9996, 0.1618, 0.6393], ["O", 0.7501, 0.6036, 0.7301], ["O", 0.8585, 0.696, 0.596], ["O", 0.5016, 0.8471, 0.6981], ["Nb", 0.5464, 0.4587, 0.74], ["O", 0.4052, 0.6328, 0.7917], ["Nb", 0.1567, 0.8526, 0.6976], ["O", 0.3268, 0.1519, 0.9677], ["O", 0.3821, 0.2327, 0.8622], ["O", 0.6005, 0.3133, 0.7343], ["O", 0.8863, 0.0263, 0.8539], ["Nb", 0.8268, 0.8024, 0.7277], ["O", 0.677, 0.9861, 0.6495], ["Nb", 0.3477, 0.9755, 0.6252], ["O", 0.3644, 0.1347, 0.9158], ["O", 0.484, 0.4745, 0.7063], ["O", 0.7913, 0.8087, 0.9083], ["O", 0.2794, 0.5596, 0.7034], ["O", 0.9939, 0.4731, 0.5977], ["O", 0.4853, 0.5034, 0.9658], ["Nb", 0.825, 0.4609, 0.9387], ["O", 0.4862, 0.5079, 0.5992], ["Nb", 0.0065, 0.2107, 0.8388], ["Nb", 0.7975, 0.6634, 0.7968], ["O", 0.3162, 0.1539, 0.5972], ["O", 0.8444, 0.162, 0.5991], ["O", 0.9362, 0.3412, 0.8453], ["O", 0.492, 0.6111, 0.9192], ["O", 0.2216, 0.3005, 0.9229], ["O", 0.8349, 0.3441, 0.9156], ["O", 0.5985, 0.4104, 0.6613], ["O", 0.2036, 0.5433, 0.9161], ["O", 0.1641, 0.3282, 0.5973], ["O", 0.472, 0.9845, 0.5962], ["Nb", 0.7574, 0.1324, 0.7806], ["O", 0.31, 0.3329, 0.6404], ["O", 0.101, 0.9959, 0.8853], ["O", 0.7678, 0.8972, 0.754], ["Nb", 0.9983, 0.3464, 0.6253], ["O", 0.9208, 0.7661, 0.7706], ["Ga", 0.512, 0.9904, 0.6753], ["Nb", 0.3413, 0.0108, 0.9443], ["O", 0.7135, 0.7851, 0.6987], ["O", 0.4943, 0.0154, 0.9651], ["O", 0.3635, 0.3874, 0.7617], ["O", 0.5267, 0.6655, 0.742], ["O", 0.3681, 0.8567, 0.648], ["O", 0.695, 0.5216, 0.922], ["O", 0.2992, 0.8586, 0.9158], ["Nb", 0.1751, 0.1617, 0.6243], ["O", 0.1821, 0.8589, 0.9655], ["O", 0.7425, 0.2773, 0.792], ["O", 0.7016, 0.7704, 0.8049], ["O", 0.1642, 0.3144, 0.8103], ["O", 0.5739, 0.9476, 0.7822], ["Nb", 0.6743, 0.3401, 0.6399], ["O", 0.1287, 0.4497, 0.755], ["O", 0.8479, 0.561, 0.6394], ["O", 0.6782, 0.3393, 0.9661], ["Nb", 0.8037, 0.9798, 0.6271], ["O", 0.1593, 0.8339, 0.6009], ["Nb", 0.366, 0.5304, 0.6274], ["Nb", 0.0192, 0.1777, 0.9445], ["O", 0.0216, 0.9035, 0.7128], ["O", 0.0095, 0.0163, 0.5975], ["Nb", 0.6863, 0.6801, 0.9358], ["O", 0.5099, 0.1377, 0.6418], ["Nb", 0.9559, 0.7455, 0.631], ["O", 0.6587, 0.1738, 0.6877], ["O", 0.1696, 0.3493, 0.9686], ["O", 0.1322, 0.6576, 0.8647], ["Nb", 0.1556, 0.6792, 0.904], ["O", 0.6843, 0.8562, 0.5981], ["O", 0.9818, 0.4979, 0.9661], ["O", 0.9878, 0.6455, 0.9183], ["O", 0.128, 0.5584, 0.8075], ["Ga", 0.9152, 0.9641, 0.8874], ["Nb", 0.5863, 0.7811, 0.7759], ["Nb", 0.3269, 0.5014, 0.9398], ["O", 0.3409, 0.6506, 0.5993], ["Nb", 0.258, 0.1876, 0.8881], ["O", 0.9329, 0.1074, 0.912], ["Nb", 0.0158, 0.5389, 0.8352], ["O", 0.1698, 0.4788, 0.6416], ["O", 0.1502, 0.7173, 0.7216], ["O", 0.8626, 0.8486, 0.6426], ["O", 0.0778, 0.7649, 0.6638], ["O", 0.7861, 0.1677, 0.741], ["O", 0.6742, 0.8128, 0.9645], ["O", 0.8514, 0.3234, 0.6476]]}, "structure_after_r2scan": {"lattice_angstrom": [[9.228, 5.328, 0.0], [-9.228, 5.328, 0.0], [0.0, 0.0, 48.543]], "sites_fractional": [["Si", 0.9968, 0.494, 0.5641], ["Si", 0.1629, 0.8316, 0.5662], ["Si", 0.0013, 0.0017, 0.5634], ["Si", 0.1662, 0.3325, 0.5633], ["Si", 0.3317, 0.6635, 0.5651], ["Si", 0.3309, 0.165, 0.5637], ["Si", 0.496, 0.4997, 0.5652], ["Si", 0.6672, 0.8338, 0.5644], ["Si", 0.4961, 0.9979, 0.5642], ["Si", 0.6653, 0.3379, 0.5651], ["Si", 0.8358, 0.671, 0.564], ["Si", 0.833, 0.164, 0.5646], ["C", 0.1647, 0.6654, 0.5531], ["C", 0.3298, 0.9973, 0.5518], ["C", 0.167, 0.1674, 0.5507], ["C", 0.3317, 0.4995, 0.5511], ["C", 0.4986, 0.832, 0.5522], ["C", 0.4977, 0.3334, 0.552], ["C", 0.665, 0.6653, 0.5523], ["C", 0.8329, 0.9993, 0.5512], ["C", 0.6658, 0.1677, 0.5531], ["C", 0.8335, 0.5014, 0.5518], ["C", 0.002, 0.8355, 0.5511], ["C", 0.9982, 0.3299, 0.551], ["Si", 0.1663, 0.6667, 0.5133], ["Si", 0.332, 0.999, 0.5128], ["Si", 0.1668, 0.1668, 0.5122], ["Si", 0.3331, 0.4999, 0.5125], ["Si", 0.4995, 0.8327, 0.5129], ["Si", 0.4994, 0.3335, 0.5129], ["Si", 0.6661, 0.6661, 0.513], ["Si", 0.8333, 0.9999, 0.5125], ["Si", 0.6666, 0.167, 0.5132], ["Si", 0.8333, 0.5002, 0.5128], ["Si", 0.001, 0.8339, 0.5126], ["Si", 0.9995, 0.3323, 0.5124], ["C", 0.1667, 0.5, 0.4998], ["C", 0.3333, 0.8333, 0.4998], ["C", 0.1667, 1.0, 0.4998], ["C", 0.3333, 0.3333, 0.4998], ["C", 0.5, 0.6667, 0.4998], ["C", 0.5, 0.1667, 0.4998], ["C", 0.6667, 0.5, 0.4998], ["C", 0.8333, 0.8333, 0.4998], ["C", 0.6667, 1.0, 0.4998], ["C", 0.8333, 0.3333, 0.4998], ["C", 0.0, 0.6667, 0.4998], ["C", 0.0, 0.1667, 0.4998], ["Si", 0.1667, 0.5, 0.4608], ["Si", 0.3333, 0.8333, 0.4608], ["Si", 0.1667, 1.0, 0.4608], ["Si", 0.3333, 0.3333, 0.4608], ["Si", 0.5, 0.6667, 0.4608], ["Si", 0.5, 0.1667, 0.4608], ["Si", 0.6667, 0.5, 0.4608], ["Si", 0.8333, 0.8333, 0.4608], ["Si", 0.6667, 1.0, 0.4608], ["Si", 0.8333, 0.3333, 0.4608], ["Si", 0.0, 0.6667, 0.4608], ["Si", 0.0, 0.1667, 0.4608], ["C", 0.1667, 0.6667, 0.4478], ["C", 0.3333, 0.0, 0.4478], ["C", 0.1667, 0.1667, 0.4478], ["C", 0.3333, 0.5, 0.4478], ["C", 0.5, 0.8333, 0.4478], ["C", 0.5, 0.3333, 0.4478], ["C", 0.6667, 0.6667, 0.4478], ["C", 0.8333, 0.0, 0.4478], ["C", 0.6667, 0.1667, 0.4478], ["C", 0.8333, 0.5, 0.4478], ["C", 0.0, 0.8333, 0.4478], ["C", 0.0, 0.3333, 0.4478], ["Si", 0.1667, 0.6667, 0.4089], ["Si", 0.3333, 0.0, 0.4089], ["Si", 0.1667, 0.1667, 0.4089], ["Si", 0.3333, 0.5, 0.4089], ["Si", 0.5, 0.8333, 0.4089], ["Si", 0.5, 0.3333, 0.4089], ["Si", 0.6667, 0.6667, 0.4089], ["Si", 0.8333, 0.0, 0.4089], ["Si", 0.6667, 0.1667, 0.4089], ["Si", 0.8333, 0.5, 0.4089], ["Si", 0.0, 0.8333, 0.4089], ["Si", 0.0, 0.3333, 0.4089], ["C", 1.0, 0.5, 0.3961], ["C", 0.1667, 0.8333, 0.3961], ["C", 0.0, 0.0, 0.3961], ["C", 0.1667, 0.3333, 0.3961], ["C", 0.3333, 0.6667, 0.3961], ["C", 0.3333, 0.1667, 0.3961], ["C", 0.5, 0.5, 0.3961], ["C", 0.6667, 0.8333, 0.3961], ["C", 0.5, 1.0, 0.3961], ["C", 0.6667, 0.3333, 0.3961], ["C", 0.8333, 0.6667, 0.3961], ["C", 0.8333, 0.1667, 0.3961], ["Si", 1.0, 0.5, 0.3571], ["Si", 0.1667, 0.8333, 0.3571], ["Si", 0.0, 0.0, 0.3571], ["Si", 0.1667, 0.3333, 0.3571], ["Si", 0.3333, 0.6667, 0.3571], ["Si", 0.3333, 0.1667, 0.3571], ["Si", 0.5, 0.5, 0.3571], ["Si", 0.6667, 0.8333, 0.3571], ["Si", 0.5, 1.0, 0.3571], ["Si", 0.6667, 0.3333, 0.3571], ["Si", 0.8333, 0.6667, 0.3571], ["Si", 0.8333, 0.1667, 0.3571], ["C", 0.1667, 0.6667, 0.3441], ["C", 0.3333, 0.0, 0.3441], ["C", 0.1667, 0.1667, 0.3441], ["C", 0.3333, 0.5, 0.3441], ["C", 0.5, 0.8333, 0.3441], ["C", 0.5, 0.3333, 0.3441], ["C", 0.6667, 0.6667, 0.3441], ["C", 0.8333, 0.0, 0.3441], ["C", 0.6667, 0.1667, 0.3441], ["C", 0.8333, 0.5, 0.3441], ["C", 0.0, 0.8333, 0.3441], ["C", 0.0, 0.3333, 0.3441], ["H", 0.1667, 0.6667, 0.322], ["H", 0.3333, 0.0, 0.322], ["H", 0.1667, 0.1667, 0.322], ["H", 0.3333, 0.5, 0.322], ["H", 0.5, 0.8333, 0.322], ["H", 0.5, 0.3333, 0.322], ["H", 0.6667, 0.6667, 0.322], ["H", 0.8333, 0.0, 0.322], ["H", 0.6667, 0.1667, 0.322], ["H", 0.8333, 0.5, 0.322], ["H", 0.0, 0.8333, 0.322], ["H", 0.0, 0.3333, 0.322], ["Si", 0.9972, 0.501, 0.9997], ["Si", 0.1686, 0.8356, 0.9995], ["Si", 0.0021, 0.0029, 0.0002], ["Si", 0.1677, 0.3371, 0.0027], ["Si", 0.3322, 0.6633, 0.9996], ["Si", 0.3332, 0.1646, 0.0011], ["Si", 0.4981, 0.4986, 0.0], ["Si", 0.6675, 0.8281, 0.9982], ["Si", 0.501, 0.001, 0.9999], ["Si", 0.6684, 0.334, 0.9999], ["Si", 0.8299, 0.6645, 0.9996], ["Si", 0.8369, 0.1683, 0.0003], ["C", 0.1669, 0.6674, 0.0119], ["C", 0.3346, 0.9991, 0.0138], ["C", 0.1674, 0.1679, 0.0134], ["C", 0.3346, 0.5008, 0.014], ["C", 0.5012, 0.8327, 0.0112], ["C", 0.5003, 0.3328, 0.0125], ["C", 0.6651, 0.6644, 0.0131], ["C", 0.8327, 0.9984, 0.012], ["C", 0.6686, 0.1663, 0.0123], ["C", 0.8327, 0.501, 0.0134], ["C", 0.9998, 0.8339, 0.0116], ["C", 0.9997, 0.3353, 0.0136], ["Si", 0.1667, 0.6669, 0.0513], ["Si", 0.3336, 0.9995, 0.0521], ["Si", 0.1667, 0.1666, 0.0522], ["Si", 0.3339, 0.5004, 0.0523], ["Si", 0.5002, 0.8331, 0.0511], ["Si", 0.5003, 0.3336, 0.0516], ["Si", 0.6662, 0.666, 0.0517], ["Si", 0.8329, 0.9992, 0.0514], ["Si", 0.6671, 0.1665, 0.0516], ["Si", 0.833, 0.5002, 0.0518], ["Si", 0.9998, 0.8333, 0.0513], ["Si", 0.9995, 0.3338, 0.0521], ["C", 0.1667, 0.5, 0.0647], ["C", 0.3333, 0.8333, 0.0647], ["C", 0.1667, 1.0, 0.0647], ["C", 0.3333, 0.3333, 0.0647], ["C", 0.5, 0.6667, 0.0647], ["C", 0.5, 0.1667, 0.0647], ["C", 0.6667, 0.5, 0.0647], ["C", 0.8333, 0.8333, 0.0647], ["C", 0.6667, 1.0, 0.0647], ["C", 0.8333, 0.3333, 0.0647], ["C", 0.0, 0.6667, 0.0647], ["C", 0.0, 0.1667, 0.0647], ["Si", 0.1667, 0.5, 0.1037], ["Si", 0.3333, 0.8333, 0.1037], ["Si", 0.1667, 1.0, 0.1037], ["Si", 0.3333, 0.3333, 0.1037], ["Si", 0.5, 0.6667, 0.1037], ["Si", 0.5, 0.1667, 0.1037], ["Si", 0.6667, 0.5, 0.1037], ["Si", 0.8333, 0.8333, 0.1037], ["Si", 0.6667, 1.0, 0.1037], ["Si", 0.8333, 0.3333, 0.1037], ["Si", 0.0, 0.6667, 0.1037], ["Si", 0.0, 0.1667, 0.1037], ["C", 0.1667, 0.6667, 0.1167], ["C", 0.3333, 0.0, 0.1167], ["C", 0.1667, 0.1667, 0.1167], ["C", 0.3333, 0.5, 0.1167], ["C", 0.5, 0.8333, 0.1167], ["C", 0.5, 0.3333, 0.1167], ["C", 0.6667, 0.6667, 0.1167], ["C", 0.8333, 0.0, 0.1167], ["C", 0.6667, 0.1667, 0.1167], ["C", 0.8333, 0.5, 0.1167], ["C", 0.0, 0.8333, 0.1167], ["C", 0.0, 0.3333, 0.1167], ["Si", 0.1667, 0.6667, 0.1556], ["Si", 0.3333, 0.0, 0.1556], ["Si", 0.1667, 0.1667, 0.1556], ["Si", 0.3333, 0.5, 0.1556], ["Si", 0.5, 0.8333, 0.1556], ["Si", 0.5, 0.3333, 0.1556], ["Si", 0.6667, 0.6667, 0.1556], ["Si", 0.8333, 0.0, 0.1556], ["Si", 0.6667, 0.1667, 0.1556], ["Si", 0.8333, 0.5, 0.1556], ["Si", 0.0, 0.8333, 0.1556], ["Si", 0.0, 0.3333, 0.1556], ["C", 1.0, 0.5, 0.1685], ["C", 0.1667, 0.8333, 0.1685], ["C", 0.0, 0.0, 0.1685], ["C", 0.1667, 0.3333, 0.1685], ["C", 0.3333, 0.6667, 0.1685], ["C", 0.3333, 0.1667, 0.1685], ["C", 0.5, 0.5, 0.1685], ["C", 0.6667, 0.8333, 0.1685], ["C", 0.5, 1.0, 0.1685], ["C", 0.6667, 0.3333, 0.1685], ["C", 0.8333, 0.6667, 0.1685], ["C", 0.8333, 0.1667, 0.1685], ["Si", 1.0, 0.5, 0.2075], ["Si", 0.1667, 0.8333, 0.2075], ["Si", 0.0, 0.0, 0.2075], ["Si", 0.1667, 0.3333, 0.2075], ["Si", 0.3333, 0.6667, 0.2075], ["Si", 0.3333, 0.1667, 0.2075], ["Si", 0.5, 0.5, 0.2075], ["Si", 0.6667, 0.8333, 0.2075], ["Si", 0.5, 1.0, 0.2075], ["Si", 0.6667, 0.3333, 0.2075], ["Si", 0.8333, 0.6667, 0.2075], ["Si", 0.8333, 0.1667, 0.2075], ["C", 0.1667, 0.6667, 0.2205], ["C", 0.3333, 0.0, 0.2205], ["C", 0.1667, 0.1667, 0.2205], ["C", 0.3333, 0.5, 0.2205], ["C", 0.5, 0.8333, 0.2205], ["C", 0.5, 0.3333, 0.2205], ["C", 0.6667, 0.6667, 0.2205], ["C", 0.8333, 0.0, 0.2205], ["C", 0.6667, 0.1667, 0.2205], ["C", 0.8333, 0.5, 0.2205], ["C", 0.0, 0.8333, 0.2205], ["C", 0.0, 0.3333, 0.2205], ["H", 0.1667, 0.6667, 0.2425], ["H", 0.3333, 0.0, 0.2425], ["H", 0.1667, 0.1667, 0.2425], ["H", 0.3333, 0.5, 0.2425], ["H", 0.5, 0.8333, 0.2425], ["H", 0.5, 0.3333, 0.2425], ["H", 0.6667, 0.6667, 0.2425], ["H", 0.8333, 0.0, 0.2425], ["H", 0.6667, 0.1667, 0.2425], ["H", 0.8333, 0.5, 0.2425], ["H", 0.0, 0.8333, 0.2425], ["H", 0.0, 0.3333, 0.2425], ["O", 0.8641, 0.1746, 0.9662], ["O", 0.446, 0.6249, 0.6562], ["O", 0.8165, 0.656, 0.966], ["O", 0.8571, 0.5465, 0.8276], ["O", 0.2853, 0.9549, 0.7054], ["O", 0.1321, 0.2434, 0.8666], ["O", 0.3292, 0.6396, 0.9661], ["Nb", 0.4364, 0.62, 0.696], ["Ga", 0.0791, 0.4815, 0.7221], ["O", 0.6644, 0.3606, 0.5982], ["Nb", 0.2064, 0.3991, 0.783], ["O", 0.8883, 0.3716, 0.7104], ["Nb", 0.7039, 0.2343, 0.721], ["O", 0.0142, 0.0297, 0.9656], ["O", 0.8453, 0.106, 0.8078], ["O", 0.6008, 0.4534, 0.7824], ["O", 0.1863, 0.0098, 0.6412], ["O", 0.9989, 0.1619, 0.6393], ["O", 0.7149, 0.5611, 0.7324], ["O", 0.8585, 0.6993, 0.5968], ["O", 0.44, 0.7893, 0.7064], ["Nb", 0.5104, 0.42, 0.7429], ["O", 0.3633, 0.5814, 0.7928], ["Nb", 0.0938, 0.8101, 0.7048], ["O", 0.3272, 0.1475, 0.9677], ["O", 0.3945, 0.2593, 0.866], ["O", 0.5613, 0.2742, 0.7348], ["O", 0.8862, 0.9915, 0.8549], ["Nb", 0.7584, 0.7533, 0.7336], ["O", 0.6873, 0.9714, 0.6502], ["Nb", 0.3717, 0.01, 0.6272], ["O", 0.3701, 0.1319, 0.9164], ["O", 0.4499, 0.4496, 0.709], ["O", 0.8008, 0.7997, 0.9104], ["O", 0.2373, 0.5084, 0.7025], ["O", 0.9864, 0.4631, 0.5974], ["O", 0.4864, 0.5011, 0.9661], ["Nb", 0.825, 0.4559, 0.9395], ["O", 0.4788, 0.5033, 0.5989], ["Nb", 0.9895, 0.1779, 0.8407], ["Nb", 0.7482, 0.5956, 0.802], ["O", 0.3168, 0.1541, 0.5976], ["O", 0.8438, 0.159, 0.5989], ["O", 0.9169, 0.3065, 0.8512], ["O", 0.4937, 0.6125, 0.9196], ["O", 0.2284, 0.3024, 0.9228], ["O", 0.8408, 0.3374, 0.9175], ["O", 0.6147, 0.454, 0.6581], ["O", 0.1992, 0.5391, 0.9179], ["O", 0.1677, 0.3301, 0.5976], ["O", 0.4777, 0.9899, 0.5977], ["Nb", 0.6933, 0.0873, 0.7877], ["O", 0.3056, 0.3276, 0.6407], ["O", 0.1147, 0.9907, 0.8863], ["O", 0.7278, 0.8669, 0.7619], ["Nb", 0.9805, 0.3356, 0.6257], ["O", 0.862, 0.7094, 0.7761], ["Ga", 0.4346, 0.9373, 0.6897], ["Nb", 0.3427, 0.0059, 0.9449], ["O", 0.6594, 0.7426, 0.7024], ["O", 0.4948, 0.0093, 0.9656], ["O", 0.3235, 0.3473, 0.762], ["O", 0.5289, 0.6273, 0.7497], ["O", 0.3704, 0.8892, 0.6536], ["O", 0.6896, 0.5109, 0.9233], ["O", 0.2967, 0.8535, 0.9157], ["Nb", 0.1707, 0.1586, 0.6243], ["O", 0.1822, 0.8548, 0.9657], ["O", 0.6588, 0.2173, 0.8006], ["O", 0.6567, 0.7064, 0.8126], ["O", 0.1285, 0.252, 0.8094], ["O", 0.5245, 0.8924, 0.7917], ["Nb", 0.6943, 0.3833, 0.6375], ["O", 0.0893, 0.4058, 0.7556], ["O", 0.8821, 0.5698, 0.637], ["O", 0.6788, 0.3349, 0.9667], ["Nb", 0.8043, 0.9729, 0.6261], ["O", 0.1569, 0.8328, 0.601], ["Nb", 0.3475, 0.5189, 0.625], ["Nb", 0.0142, 0.1777, 0.9452], ["O", 0.958, 0.8552, 0.7206], ["O", 0.0125, 0.0168, 0.5971], ["Nb", 0.685, 0.6728, 0.9371], ["O", 0.5136, 0.1779, 0.6408], ["Nb", 0.9799, 0.7641, 0.6294], ["O", 0.6069, 0.1062, 0.6935], ["O", 0.1691, 0.3446, 0.9685], ["O", 0.1198, 0.6322, 0.8652], ["Nb", 0.1535, 0.6738, 0.9043], ["O", 0.678, 0.8476, 0.5979], ["O", 0.9824, 0.4971, 0.9665], ["O", 0.9873, 0.6425, 0.9189], ["O", 0.0967, 0.4948, 0.8099], ["Ga", 0.9279, 0.9504, 0.8894], ["Nb", 0.5553, 0.7375, 0.7841], ["Nb", 0.3301, 0.5013, 0.9404], ["O", 0.3316, 0.6475, 0.5989], ["Nb", 0.2623, 0.1898, 0.8906], ["O", 0.9403, 0.0978, 0.9123], ["Nb", 0.9958, 0.4965, 0.8387], ["O", 0.1562, 0.4689, 0.6412], ["O", 0.0891, 0.6586, 0.7231], ["O", 0.8741, 0.8503, 0.6419], ["O", 0.0542, 0.7663, 0.6682], ["O", 0.7335, 0.1346, 0.7486], ["O", 0.6748, 0.8088, 0.9649], ["O", 0.8315, 0.3102, 0.648]]}, "definitions": "The barrier for holes is the channel's valence edge less the insulator's, and that for electrons is the insulator's conduction edge less the channel's. By our own rule, the glass's valence edge passes over one filled level for every 20 anions, which in oxides usually puts it 0.2 to 0.7 eV under the highest, and with nitrogen can put it further. Its conduction edge passes over up to as many empty levels that are spread over fewer than ten atoms.", "notes_on_the_results": {"known_limit": "Against 12 measured cases on GaN and SiC, ten of this method's conduction edges were within about 0.8 eV, as often high as low. MgO's was about 3 eV too low, and that of an oxide of Al and Ti 1.5 eV too high. So a change in the barrier for electrons between insulators was no better than predicting none. "}, "run_times": ["r²SCAN and HSE06 on the channel's crystal (8 atoms): 8 s on 16 vCPUs (Intel Xeon).", "melt, quench and vibrations of the glass with PET-MAD, 6 runs (102 atoms): 2,081 to 2,597 s each on 4 vCPUs (AMD EPYC).", "r²SCAN relaxation of the glass in the DFT code, 6 runs (102 atoms): 242 to 1,016 s each on 16 vCPUs (AMD EPYC, Intel Xeon).", "levels of the glass in the DFT code, once with HSE06 and twice with dielectric-dependent PBE0, 6 runs (102 atoms): 358 to 429 s each on 16 vCPUs (AMD EPYC).", "melt and quench of the insulator on the channel with PET-MAD, 10 runs (275 atoms): 618 to 1,947 s each on 16 vCPUs (AMD EPYC, Intel Xeon).", "r²SCAN relaxation of the stack in the DFT code, 10 runs (371 atoms): 246 to 676 s each on 16 vCPUs (AMD EPYC, Intel Xeon)."]}